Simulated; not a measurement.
{"formula": "Sr2VN3", "space_group": "C2/c", "property": "point defect", "of": {"defect": "Si on V's site"}, "method": {"name": "HSE06 supercell at one k-point, with the atoms held where r²SCAN left them after a search in PBEsol, and corrected for its size", "program": "VASP 6.6.1, with our DFT code for the band gap and the permittivities, and pydefect 0.10.1 for the correction", "known_error": "Only two deep acceptors' levels were checked, which were 0.06 and 0.13 eV deeper than measured; it binds localised holes less deeply than our study in r²SCAN, by up to 2 eV in the widest gaps."}, "notes": ["Charges from +1 to −1 were calculated, in a supercell of 72 atoms whose images lie 10.2 Å apart. There, at one mean-value k-point, away from Γ, VASP relaxed eight defect structures with PBEsol, and then, with r²SCAN, the best at each charge that the defect held. A relaxation stops, often at its first step in the second functional, once it is predicted to gain under 4 meV more in the first or 8 meV in the second, and that gain is counted. One that runs out of steps may have up to 50 meV left. The size correction (after Kumagai and Oba) uses a static permittivity of 15 to 25 by axis.", "Only the nearest neighbours are listed, so longer bonds may be left out.", "The remaining notes are on the crystal's structure and ground state.", "The gap in r²SCAN is typically 20 to 30% too narrow, by our tests."], "caution": "Some of these results are doubtful; see the notes after them.", "values": {"host_band_gap_eV": 2.54, "stable_charges": [0, -1], "further_charges_may_be_stable": true, "transition_levels": [{"charges": "0/-1", "above_valence_band_eV": 0.55, "below_conduction_band_eV": 1.99}]}, "structure": {"cell": {"a": 5.703, "b": 10.987, "c": 12.296, "beta": 90.75}, "sites": [["Sr", "8f", 0.2456, 0.1109, 0.4228], ["Sr", "8f", 0.2464, 0.1973, 0.8539], ["V", "8f", 0.2449, 0.4978, 0.3359], ["N", "4e", 0, 0.0237, 0.25], ["N", "4e", 0, 0.5516, 0.25], ["N", "8f", 0.2239, 0.3399, 0.3666], ["N", "8f", 0.2394, 0.0894, 0.0467]], "relaxed_in": "r²SCAN", "starting_structure": "a calculated one from the Materials Project"}, "ground_state": {"method": "r²SCAN", "program": "our DFT code", "energy_above_hull_meV_per_atom": 0, "magnetic_order": "none"}, "notes_on_the_results": {"notes": ["VASP then ran HSE06 on three of the defect's structures and on the perfect cell, with the atoms held. Those are the states that were stable in r²SCAN or might become so, and the hybrid hasn't tested any other charge. The valence-band top is the perfect cell's highest level, moved by r²SCAN's step from its k-point to the true top, and the gap of 2.5 eV is HSE06's by our DFT code.", "As the Fermi level rises through the gap, the defect's charge goes from 0 to −1. (0/−1) lies 0.55 eV above the valence-band top and 1.99 eV below the conduction-band bottom. No positive state was found to be stable in the gap (but no starting structure put a second hole into the first one's distortion).", "Counting from the valence-band top, the study from r²SCAN's energies, in the same gap, has (0/−1) at 0.66 eV. That study's energy at a charge of 0 isn't plain r²SCAN's, whose self-interaction tends to spread a carrier. The trapped hole's energy is taken from its orbital, as calculated in the same structure without that carrier.", "At a charge of −1, it has 4 N at 1.73 to 1.78 Å, where V had 4 N at 1.76 to 1.84 Å. At a charge of 0, with one unpaired electron and 44% of the atoms' spin on one N, it has 4 N at 1.71 to 1.75 Å, where V had 4 N at 1.76 to 1.84 Å.", "With self-interaction taken out, the study in r²SCAN traps a hole 0.66 eV from the valence-band top, at a charge of 0. Methods can differ by half an eV or more on such a carrier, even on one structure.", "HSE06 often makes so wide a gap too narrow, by a few tenths of an eV or, in the widest, by over 2 eV, so levels may lie further from one edge or both than is given, and one just inside the true gap may be missed."]}, "run_times": {"this_property": ["Our DFT code, r²SCAN single point (24 atoms, 30 k-points): 16 s on 4 vCPUs (AMD EPYC).", "Our DFT code, HSE06 single point with band energies (24 atoms, 30 k-points, bands at 5 k-points): 4.6 min on 16 vCPUs (AMD EPYC).", "Our DFT code, r²SCAN single point with band energies (24 atoms, 75 k-points, bands at 4 k-points): 12 s on 16 vCPUs (AMD EPYC).", "Our DFT code, r²SCAN DFPT Γ-point phonons, permittivity and Born charges with their ground state (24 atoms, 48 k-points, further k-points of its own for the field's response): 99 s on 16 vCPUs (AMD EPYC).", "pydefect, finite-size charge corrections, 16 runs: 2 to 4 s each on 4 vCPUs (AMD EPYC), summing to 42 s.", "Its runs, timed or not, include those on the perfect crystal, and the semilocal search for the defect's structures."]}}